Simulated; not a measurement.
{"material": "amorphous Ge₂₃Sb₁₂Te₅₆Se₉", "family": "infrared chalcogenide glasses", "design": {"base": "Te", "second": "Sb", "second_percent": 12, "third": "Ge", "third_percent": 23, "fourth": "Se", "fourth_percent": 9}, "nominal_atomic_percent": {"Ge": 23.0, "Sb": 12.0, "Se": 9.0, "Te": 56.0}, "method": "One cell of this glass, which learned potentials quenched from the melt and DFT then relaxed. One cell's values scatter about the glass's. The melts were cooled under a load, which was chosen to bring six trial glasses near their measured densities. So fast a quench leaves more disorder than a real glass has, and the composition may really crystallise or unmix. VASP then calculated the cells in r²SCAN+rVV10 at one k-point, without spin. A cell counts as relaxed if no force is over 0.15 eV/Å. A learned potential proposes how the ions follow a strain or a field, and directions in which it slides are pinned. That can leave one cell's modulus a fifth too high. The moduli are Voigt's averages, an upper bound. Neighbours are counted within 0.4 Å of the sum of their covalent radii but not across four-membered rings, and their means are over the atoms. The mean bond length averages each kind of bond's median. The formation energy is from the elements' crystals and molecules, whose runs had their own cutoff and k-meshes, with no correction. The electrons' responses are plain r²SCAN's. The spectrum is of independent electrons on a finer mesh, with the empty bands raised by HSE06's shift. Tauc's line is fitted where α is 100,000 to 400,000 per cm. The index is at 1550 nm, from that spectrum alone. The index leaves out the defects' absorption, below the Tauc gap or under 0.25 eV in r²SCAN. A nearly gapless cell's index can be a fifth from the others'.", "check_against_measurements": {"summary": "Against measurements on chalcogenide films and glasses, this method's mean error, and its root-mean-square error in a change, were: density 3% low and 4% (32 cases, and 1 with no value); Young's modulus 14% low and 20% (32 cases); index 7% high and 11% (18 cases); dielectric constant κ 4% high and 24% (8 cases, and 2 with no value); Tauc gap 22% low and 29% (27 cases). Over amorphous materials of all sorts, they were 1% high and 2% for 50 bond lengths, and 1% high and 13% for 53 coordination numbers. Between like materials the Tauc gap did no better than predicting no change. There were too few cases to judge dielectric constant κ. No formation energy or thermal conductivity was compared.", "properties": {"density": {"bar": "met", "least_change_taken_as_resolved": "10%"}, "Young's modulus": {"bar": "missed, with an error in a change of 20%, against a bar of 13% and 44% for predicting no change", "least_change_taken_as_resolved": "22%"}, "refractive index": {"bar": "missed, with an error in a change of 11%, against a bar of 3.5% and 22% for predicting no change", "least_change_taken_as_resolved": "13%"}, "mean bond length": {"bar": "missed, with an error in a change of 2.7% among films, against a bar of 2% and 22% for predicting no change", "least_change_taken_as_resolved": "4%"}, "mean coordination number": {"bar": "missed, with an error in a change of 13% (15% among films), against a bar of 10% and 69% for predicting no change", "least_change_taken_as_resolved": "17%"}}, "failed": {"Tauc gap, between like materials": "an error in a change of 29%, against a bar of 9% and 24% for predicting no change"}}, "atoms_in_the_cell": {"Ge": 23, "Sb": 12, "Se": 9, "Te": 56}, "density_g_per_cm3": 5.407, "youngs_modulus_gpa": 19.897, "mean_coordination": 2.64, "mean_bond_length_angstrom": 2.702, "formation_energy_ev_per_atom": -0.0, "static_dielectric_constant": 28.909, "refractive_index": 4.224, "tauc_gap_ev": 0.729, "bulk_modulus_gpa": 17.271, "shear_modulus_gpa": 7.606, "electronic_dielectric_constant": 14.638, "hse06_gap_between_levels_at_gamma_ev": 0.91, "failures": [], "structure_from_the_learned_potential": {"cubic_cell_side_angstrom": 14.841, "positions_angstrom": {"Ge": [[7.334, 3.971, 6.053], [10.247, 14.245, 7.859], [10.916, 3.371, 2.55], [4.008, 7.241, 2.167], [0.582, 4.942, 10.172], [3.563, 3.326, 4.26], [14.838, 11.078, 13.876], [5.164, 11.388, 10.052], [0.692, 13.819, 6.31], [2.228, 1.335, 8.865], [8.154, 7.512, 11.666], [2.876, 9.096, 8.6], [13.356, 1.741, 9.075], [5.935, 12.919, 13.027], [6.56, 4.372, 11.812], [1.225, 13.728, 2.084], [12.919, 0.581, 0.805], [14.08, 8.366, 1.116], [3.657, 14.353, 4.88], [6.717, 1.79, 13.226], [6.372, 0.005, 1.521], [7.787, 3.308, 3.709], [12.19, 12.685, 10.949]], "Sb": [[7.926, 8.028, 3.307], [9.625, 14.307, 14.375], [4.727, 8.8, 12.986], [6.883, 12.138, 6.134], [11.777, 7.251, 3.78], [14.764, 7.229, 7.124], [4.54, 6.794, 5.871], [9.12, 4.895, 9.067], [10.84, 10.575, 5.663], [5.833, 0.58, 9.695], [9.292, 10.556, 9.373], [10.843, 3.188, 6.171]], "Se": [[9.095, 4.958, 2.495], [2.924, 6.77, 8.193], [14.133, 8.344, 3.514], [8.158, 1.529, 0.437], [5.958, 6.267, 3.406], [4.953, 10.024, 7.912], [8.3, 6.031, 6.501], [6.418, 6.41, 10.477], [3.57, 13.869, 2.533]], "Te": [[11.775, 11.918, 8.422], [4.778, 3.905, 6.63], [10.299, 7.615, 10.205], [13.699, 14.611, 13.295], [5.554, 2.842, 2.482], [7.852, 14.8, 11.611], [6.062, 0.142, 5.484], [14.574, 11.525, 11.272], [5.906, 4.974, 14.304], [7.601, 8.569, 0.528], [12.539, 10.41, 0.248], [11.727, 2.806, 0.14], [0.739, 9.937, 7.299], [8.696, 6.353, 13.986], [2.765, 5.883, 11.33], [14.184, 7.23, 9.881], [3.415, 3.578, 14.665], [14.241, 3.222, 11.737], [11.912, 7.736, 6.585], [13.028, 6.032, 0.723], [0.883, 3.634, 7.945], [1.306, 13.389, 14.315], [1.539, 9.209, 0.144], [3.751, 13.745, 10.559], [12.888, 6.382, 12.84], [11.871, 4.352, 8.572], [12.319, 0.817, 6.587], [1.577, 1.508, 11.515], [10.209, 11.699, 12.297], [14.804, 1.133, 2.51], [4.694, 0.199, 14.189], [11.243, 13.711, 1.794], [1.783, 5.603, 13.875], [4.192, 11.071, 14.494], [11.63, 0.419, 10.919], [12.871, 4.188, 4.096], [7.692, 12.472, 0.352], [10.447, 9.937, 2.965], [4.662, 2.933, 10.793], [3.865, 9.362, 3.916], [2.834, 12.354, 6.289], [1.747, 1.259, 5.355], [11.543, 8.993, 12.714], [9.565, 1.401, 3.665], [2.45, 5.948, 4.109], [8.453, 9.48, 6.756], [7.121, 9.922, 11.867], [13.526, 12.792, 4.887], [8.348, 2.266, 7.802], [9.085, 3.719, 11.84], [0.222, 14.265, 8.831], [9.42, 13.176, 5.331], [2.803, 9.912, 11.109], [0.252, 11.499, 3.051], [6.312, 10.442, 3.259], [7.468, 12.794, 8.85]]}}, "structure_relaxed_by_dft": {"cubic_cell_side_angstrom": 14.999, "positions_angstrom": {"Ge": [[7.315, 4.062, 6.159], [10.326, 14.365, 7.99], [10.94, 3.31, 2.661], [3.813, 7.404, 2.147], [0.572, 5.024, 10.263], [3.582, 3.261, 4.208], [14.923, 11.275, 14.097], [5.167, 11.459, 10.068], [0.777, 13.965, 6.513], [2.244, 1.465, 9.113], [8.201, 7.587, 11.744], [2.97, 9.112, 8.477], [13.489, 1.827, 9.269], [5.848, 13.047, 13.025], [6.713, 4.296, 12.151], [1.198, 13.905, 2.209], [13.02, 0.611, 0.884], [14.197, 8.473, 1.058], [3.739, 14.518, 4.9], [6.703, 1.766, 13.482], [6.393, 14.813, 1.504], [7.837, 3.346, 3.839], [12.237, 12.881, 11.173]], "Sb": [[7.846, 8.177, 3.147], [9.71, 14.408, 14.607], [4.663, 8.771, 12.802], [7.029, 12.268, 6.223], [11.915, 7.402, 3.763], [0.019, 7.192, 7.046], [4.644, 6.724, 5.768], [9.197, 4.965, 9.245], [11.074, 10.641, 5.856], [5.929, 0.607, 9.82], [9.371, 10.693, 9.516], [10.988, 3.224, 6.318]], "Se": [[9.188, 4.951, 2.61], [3.064, 6.78, 8.072], [14.317, 8.384, 3.471], [8.171, 1.439, 0.51], [5.937, 6.369, 3.0], [5.064, 10.093, 7.95], [8.026, 6.203, 6.597], [6.588, 6.264, 10.602], [3.588, 14.077, 2.54]], "Te": [[11.977, 12.187, 8.613], [4.746, 3.804, 6.592], [10.4, 7.802, 10.319], [13.886, 14.911, 13.494], [5.647, 2.717, 2.592], [7.89, 0.055, 11.792], [6.188, 0.079, 5.458], [14.635, 11.755, 11.495], [6.104, 5.281, 14.559], [8.34, 8.848, 0.402], [12.641, 10.516, 0.225], [11.684, 2.773, 0.216], [0.867, 9.901, 7.085], [9.005, 6.462, 14.018], [2.789, 5.858, 11.413], [14.502, 7.388, 9.797], [3.668, 3.88, 14.981], [14.306, 3.386, 11.882], [12.136, 7.726, 6.579], [13.162, 6.141, 0.573], [0.841, 3.633, 8.063], [1.257, 13.554, 14.576], [1.479, 9.366, 0.026], [3.859, 13.856, 10.735], [13.197, 6.605, 12.853], [11.999, 4.379, 8.732], [12.408, 0.803, 6.793], [1.606, 1.816, 11.736], [10.259, 11.888, 12.493], [14.878, 1.135, 2.673], [4.671, 0.137, 14.337], [11.355, 13.883, 1.887], [1.892, 5.713, 13.973], [4.218, 11.031, 14.395], [11.799, 0.473, 11.256], [12.912, 4.116, 4.183], [7.718, 12.542, 0.295], [10.643, 10.039, 3.15], [4.779, 2.978, 10.934], [3.8, 9.355, 4.131], [2.96, 12.553, 6.402], [1.767, 1.227, 5.416], [11.673, 9.066, 12.719], [9.568, 1.374, 3.825], [2.471, 5.861, 4.064], [8.662, 9.569, 6.92], [7.064, 9.984, 11.795], [13.773, 12.915, 5.092], [8.329, 2.43, 7.978], [9.289, 3.766, 11.91], [0.268, 14.503, 9.007], [9.606, 13.254, 5.485], [2.773, 9.96, 10.981], [0.323, 11.656, 3.238], [6.173, 10.514, 3.268], [7.5, 12.889, 8.99]]}}, "run_times": ["melt and quench on a learned NEP in LAMMPS, and an anneal on PET-MAD-S 1.6, 6 runs (100 atoms): 937 to 1,016 s each on 4 vCPUs (AMD EPYC).", "r²SCAN+rVV10 relaxation in VASP, 6 runs (100 atoms): 658 to 2,277 s each on 16 vCPUs (AMD EPYC).", "r²SCAN response to a field in VASP, 4 runs (100 atoms): 2,252 to 5,198 s each on 16 vCPUs (AMD EPYC, Intel Xeon).", "r²SCAN+rVV10 force constants in VASP, 4 runs (100 atoms): 640 to 1,099 s each on 16 vCPUs (AMD EPYC, Intel Xeon).", "r²SCAN+rVV10 elastic constants in VASP, 6 runs (100 atoms): 1,075 to 2,416 s each on 16 vCPUs (AMD EPYC, Intel Xeon).", "HSE06 levels in VASP, 4 runs (100 atoms): 202 to 285 s each on 16 vCPUs (AMD EPYC, Intel Xeon).", "r²SCAN optical spectrum in VASP, 4 runs (100 atoms): 668 to 1,116 s each on 16 vCPUs (AMD EPYC, Intel Xeon)."]}